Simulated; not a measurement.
{"formula": "HgZn2S3", "space_group": "Fdd2", "property": "orbital make-up of the electronic states", "method": {"name": "r²SCAN, with Löwdin's projections of the states", "program": "our DFT code", "known_error": "In our tests on 61 crystals, our DFT code and VASP agreed within 0.05 eV on a centre and 1 point on a share nine times in ten, but another choice of orbitals often changes a share by 10 to 60% of itself, and typically moves a centre by 0.1 eV, or by 0.3 for an early metal's d and 0.7 for a metal's p."}, "notes": ["Our DFT code projects the states on free atoms' orbitals, made orthogonal by Löwdin's method, and our own script averages over energy, so counts and shares are approximate.", "A shell's centre is the mean energy of the middle 80% of its filled states, over all its element's atoms, and its marks are the means around their 10% and 90% points. Its count includes its share of the bonds, so a formally empty shell has one too.", "In our tests against measurement (in arXiv:1505.05245 and arXiv:2007.11150), r²SCAN put the d states of Zn and Cd 1.6 to 3.2 eV too high.", "Energies are from the valence-band top, and states are counted down to −17 eV. A shell may have gaps between its marks, so its centre is a mean and needn't be a level. Weight in a distant band can pull a mark far out, and the centre too.", "The shares of the highest filled and the lowest empty state are means over any states that are degenerate with them. Those within 0.3 eV can differ, since a flatter band nearby can outweigh that state.", "These states are calculated without spin–orbit coupling, which would split Hg 5d.", "The remaining notes are on the crystal's structure and ground state.", "The gap in r²SCAN is typically 20 to 30% too narrow, by our tests."], "caution": "Some of these results are doubtful; see the notes after them.", "values": {"filled_shells": {"Hg 5d": {"electrons_per_atom": 10.0, "centre_eV": -6.3, "lower_mark_eV": -6.8, "upper_mark_eV": -4.5}, "Zn 3d": {"electrons_per_atom": 10.0, "centre_eV": -6.25, "lower_mark_eV": -6.6, "upper_mark_eV": -5.3}, "S 3p": {"electrons_per_atom": 5.2, "centre_eV": -2.66, "lower_mark_eV": -6.1, "upper_mark_eV": -0.8}}, "shares_within_0.3_eV_of_the_valence_band_top_percent": {"S 3p": 86, "Hg 5d": 6, "Zn 3d": 5, "the rest": 2}, "shares_within_0.3_eV_of_the_conduction_band_bottom_percent": {"S 3p": 16, "the rest": 84}, "shares_of_the_highest_filled_state_percent": {"S 3p": 87, "Hg 5d": 6, "Zn 3d": 6, "the rest": 1}, "shares_of_the_lowest_empty_state_percent": {"S 3p": 7, "the rest": 93}}, "structure": {"cell": {"a": 7.88, "b": 23.652, "c": 11.056}, "sites": [["Hg", "16b", 0.0033, 0.1707, 0], ["Zn", "8a", 0, 0, 0.4993], ["Zn", "8a", 0, 0, 0.9994], ["Zn", "16b", 0.0003, 0.165, 0.4996], ["S", "16b", 0.0012, 0.2584, 0.1338], ["S", "16b", 0.0161, 0.4207, 0.6224], ["S", "16b", 0.0174, 0.0824, 0.617]], "relaxed_in": "r²SCAN", "starting_structure": "a calculated one from the Alexandria database"}, "ground_state": {"method": "r²SCAN", "program": "our DFT code", "energy_above_hull_meV_per_atom": 21, "magnetic_order": "none"}, "notes_on_the_results": {"notes": ["The rest of the states lies in shells that aren't named, such as most elements' outer s, or in no orbital, as between the atoms. At the conduction-band bottom it is so large that the named shells are a poor description. Most metals' empty p shells aren't projected on, so their neighbours' counts and shares take in part of that weight."]}, "run_times": {"this_property": ["Our DFT code, r²SCAN single point with density of states (24 atoms, 4×4×4 k-mesh, 9×9×9 k-mesh for the density of states): 1.9 min on 16 vCPUs (AMD EPYC)."]}}